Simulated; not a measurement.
{"formula": "Li2MnNpS4", "space_group": "P2/m", "property": "orbital make-up of the electronic states", "method": {"name": "r²SCAN, with Löwdin's projections of the states", "program": "our DFT code", "known_error": "In our tests on 61 crystals, our DFT code and VASP agreed within 0.05 eV on a centre and 1 point on a share nine times in ten, but another choice of orbitals often changes a share by 10 to 60% of itself, and typically moves a centre by 0.1 eV, or by 0.3 for an early metal's d and 0.7 for a metal's p."}, "notes": ["Our DFT code projects the states on free atoms' orbitals, made orthogonal by Löwdin's method, and our own script averages over energy, so counts and shares are approximate.", "A shell's centre is the mean energy of the middle 80% of its filled states, over all its element's atoms, and its marks are the means around their 10% and 90% points. Its count includes its share of the bonds, so a formally empty shell has one too.", "Energies are from the valence-band top, and states are counted down to −12 eV, or −17 for Np 6d and S 3p. A shell may have gaps between its marks, so its centre is a mean and needn't be a level. Weight in a distant band can pull a mark far out, and the centre too.", "In reality the 5f states of Np are much changed by spin–orbit coupling and by correlation, which are left out, so their figures are only a rough guide.", "The shares of the highest filled and the lowest empty state are means over any states that are degenerate with them. Those within 0.3 eV can differ, since a flatter band nearby can outweigh that state.", "The rest of the states lies in shells that aren't named, such as most elements' outer s, or in no orbital, as between the atoms. Most metals' empty p shells aren't projected on, so their neighbours' counts and shares take in part of that weight.", "The d shell of Np is wide enough to take in part of the neighbours' states, so its weight in the filled states can be too high.", "The remaining notes are on the crystal's structure and ground state.", "A partly filled 5f shell has several states in r²SCAN, and a calculation can end in one that is up to 0.1 eV per atom above the lowest, with another gap and another ranking of the magnetic orders.", "The ground state's moments on neptunium are the spins alone, without the orbital moments that spin–orbit coupling brings. The real moments on neptunium, and their order, may be quite different, or they may vanish.", "r²SCAN puts the filled 5f levels of neptunium too high and the empty ones too low, so the real gap may be much wider than r²SCAN's.", "r²SCAN can choose the wrong magnetic order, or give one to a crystal that really has none."], "caution": "The crystal's structure or ground state is in some doubt; see the notes after the results.", "structure": {"cell": {"a": 6.446, "b": 3.859, "c": 6.498, "beta": 108.81}, "sites": [["Li", "1a", 0, 0, 0], ["Li", "1e", 0.5, 0.5, 0], ["Mn", "1f", 0, 0.5, 0.5], ["Np", "1g", 0.5, 0, 0.5], ["S", "2m", 0.238, 0, 0.7393], ["S", "2n", 0.2456, 0.5, 0.2489]], "relaxed_in": "r²SCAN", "starting_structure": "a calculated one from the Alexandria database"}, "values": {"filled_shells": {"Mn 3d": {"electrons_per_atom": 5.3, "centre_eV": -2.86, "lower_mark_eV": -4.1, "upper_mark_eV": -0.9}, "Np 6d": {"electrons_per_atom": 2.4, "centre_eV": null, "lower_mark_eV": null, "upper_mark_eV": -2.2}, "Np 5f": {"electrons_per_atom": 3.9, "centre_eV": -1.21, "lower_mark_eV": -2.6, "upper_mark_eV": -0.6}, "S 3p": {"electrons_per_atom": 4.8, "centre_eV": -2.83, "lower_mark_eV": -4.4, "upper_mark_eV": -1.2}}, "shares_within_0.3_eV_of_the_valence_band_top_percent": {"S 3p": 55, "Mn 3d": 23, "Np 5f": 17, "Np 6d": 2, "the rest": 3}, "shares_within_0.3_eV_of_the_conduction_band_bottom_percent": {"Np 5f": 80, "S 3p": 10, "Np 6d": 3, "Mn 3d": 3, "the rest": 3}, "shares_of_the_highest_filled_state_percent": {"S 3p": 59, "Mn 3d": 21, "Np 5f": 16, "Np 6d": 3, "the rest": 1}, "shares_of_the_lowest_empty_state_percent": {"Np 5f": 90, "S 3p": 5, "Mn 3d": 1, "the rest": 3}}, "ground_state": {"method": "r²SCAN", "program": "our DFT code", "energy_above_hull_meV_per_atom": 12, "magnetic_order": "antiferromagnetic"}, "notes_on_the_results": {"notes": ["Part of Np 6d lies far down, among the s bands, which pull its lower mark down to −12.7 eV, and can pull its centre too, which comes out at −5.07 eV, so neither is given as a value.", "The remaining notes are on the crystal's structure and ground state.", "In its magnetic order, a distortion shifts atoms by up to 0.01 Å, which is averaged out in the structure that is given."]}, "run_times": {"this_property": ["Our DFT code, r²SCAN single point with density of states (16 atoms, 120 k-points, 630-point k-mesh for the density of states, spin-polarised): 87 s on 16 vCPUs (AMD EPYC)."]}}